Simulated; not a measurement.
{"formula": "Ca2FeN2", "space_group": "Pnma", "property": "magnetic ground state among collinear orders", "method": {"name": "r²SCAN", "program": "dft", "known_error": "On insulators without a U in our tests, it told rightly whether a magnet has a net moment or is an antiferromagnet in 124 of 135, missed measured ordered moments by 0.4 μB on average, and gave an order to 9 of 22 that really have none. Its competing phases and elements may have used any of our builds. Put on one zero, their energies agreed within 0.13 meV per atom in nine of ten, but about one magnetic run in fifty ended in another state."}, "notes": ["The moments are spins alone, and a site's is that within a sphere whose radius is about 0.4 of its atom's shortest bond.", "A label such as N1 counts that element's sites, in the structure's order."], "caution": "Some of these results are doubtful; see the notes after them.", "values": {"magnetic_order": "antiferromagnetic", "kind_of_order_is_decided_in_this_method": true, "net_moment_μB_per_formula_unit": 0.0, "site_moments_μB": {"Fe": [2.7, -2.7], "N1": [0.14, -0.14]}, "list_of_orders_from_another_structure_or_filling": [{"order": "the ground state's order (spins opposed in all of the Fe–Fe pairs at 3.82 Å and half at 4.80 Å)", "energy_meV_per_magnetic_atom": -413}, {"order": "spins opposed in all of the Fe–Fe pairs at 3.82 Å and none at 4.80 Å", "energy_meV_per_magnetic_atom": -408}, {"order": "spins opposed in all of the Fe–Fe pairs at 3.82 Å and all at 4.80 Å", "energy_meV_per_magnetic_atom": -406}, {"order": "spins opposed in none of the Fe–Fe pairs at 3.82 Å and half at 4.80 Å", "energy_meV_per_magnetic_atom": -6.4}, {"order": "parallel spins", "energy_meV_per_magnetic_atom": 0}]}, "structure": {"cell": {"a": 6.488, "b": 4.857, "c": 10.064}, "sites": [["Ca", "4c", 0.0574, 0.25, 0.1879], ["Ca", "4c", 0.1502, 0.25, 0.5629], ["Fe", "4c", 0.2188, 0.25, 0.8505], ["N", "4c", 0.3016, 0.25, 0.0248], ["N", "4c", 0.4503, 0.25, 0.7302]], "relaxed_in": "r²SCAN", "starting_structure": "a calculated one from the Alexandria database"}, "ground_state": {"method": "r²SCAN", "program": "dft", "energy_above_hull_meV_per_atom": 88}, "notes_on_the_results": {"notes": ["By their coarse meshes of k-points, the list's energies can be several meV off.", "The runs in the list of orders had another structure, spin state or filling of the orbitals than the ground state, so their energies don't measure the coupling of its spins.", "The crystal lies 88 meV per atom above another structure of this formula, one from the Materials Project in space group C2/m.", "Spins are opposed in all of the Fe–Fe pairs at 3.82 Å and in half at 4.80 Å. The spins form (210) layers 1.0 to 1.7 Å apart, two up and two down. The pairs that N bridges at over 140° are Fe–N–Fe at 3.82 Å (166°), all opposed.", "This is the lowest state found from 24 collinear starts. The list's distances and energies, per Fe, are from rougher runs with fewer k-points, on one structure close to the final one. With the two compared states relaxed and with the full k-points, this state lies 365 meV per Fe below parallel spins. The list leaves out further states, from −3.4 up. In the list, the states at −6.4 and 0 are metals.", "Parallel spins gain 28 meV per Fe when they are relaxed from the opposed order's symmetrised structure and larger moments. That shifts atoms by up to 0.20 Å, and the gain includes any tilts or other moves that come with it. The comparison of the orders is with that state.", "Without a U, the gap in r²SCAN of a compound with moments on an open d shell can be several times too narrow."]}}